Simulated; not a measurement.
{"formula": "CsRbPtS2", "space_group": "Imm2", "property": "spin–orbit splittings at the band edges", "method": {"name": "r²SCAN with spin–orbit coupling", "program": "dft", "known_error": "In our tests on 11 semiconductors with no atom heavier than tellurium, r²SCAN's split-off energies were typically 5% under the measured ones (in Carrier and Wei, arXiv:cond-mat/0403409), while its gaps are usually too narrow, and its spin splittings have had only one test against measurement (Sakano et al., arXiv:1205.3005)."}, "notes": ["The bands, and so the gap, were made self-consistent with spin–orbit coupling, with no atom moved.", "Coordinates of k are in the reciprocal axes of the conventional cell.", "The remaining notes are on the crystal's structure and ground state.", "The gap in r²SCAN+rVV10 is typically 20 to 30% too narrow, by our tests."], "structure": {"cell": {"a": 3.664, "b": 7.371, "c": 10.079}, "sites": [["Cs", "2a", 0, 0, 0], ["Rb", "2a", 0, 0, 0.3828], ["Pt", "2b", 0, 0.5, 0.1888], ["S", "4d", 0, 0.206, 0.6892]], "relaxed_in": "r²SCAN+rVV10", "starting_structure": "a calculated one from the Open Quantum Materials Database"}, "values": {"r²SCAN_gap_without_the_coupling_eV": 1.51, "r²SCAN_gap_with_the_coupling_eV": 1.51, "valence_top_at": "Γ", "conduction_bottom_at": "near k = (0.27, 0.52, 0)", "valence_spin_splitting_meV": 0, "valence_spin_splitting_coefficient_α_eV_Å": "under 0.05", "conduction_spin_splitting_meV": 6}, "ground_state": {"method": "r²SCAN+rVV10", "program": "dft", "energy_above_hull_meV_per_atom": 10, "magnetic_order": "none"}, "notes_on_the_results": {"notes": ["Without the coupling, neither edge is a threefold level that lies clear of the other bands, so no split-off energy is given.", "Spins at the valence edge: the band's two branches lie within 1 meV of each other. Near Γ they have no splitting that is linear in k, or one with a coefficient under 0.05 eV Å. The fit gives about 0.048, which is too small to be resolved here.", "Spins at the conduction edge: the band's two branches lie 6.1 meV apart. The edge is a valley away from the k-points at which time reversal makes them meet, so it has no linear coefficient. Of such points the band comes nearest to the edge at the zone-boundary point k = (0.5, 0.5, 0), 296 meV higher, near which its branches part by 2αk, with α of 0.06 eV Å roughly along [1 0 0] and next to nothing across it."]}, "run_times": {"this_property": ["r²SCAN single point, 2 runs (5 atoms): 12 s (81 k-points) and 16 s (288 k-points) on 4 vCPUs (Intel Xeon).", "r²SCAN single point with band energies, 2 runs (5 atoms, 81 k-points): 13 s (bands at 32 k-points) and 28 s (bands at 94 k-points) on 4 vCPUs (Intel Xeon).", "r²SCAN+SOC single point with band energies (5 atoms, 81 k-points, with a search for the band edges over many further k-points): 21 s on 16 vCPUs (Intel Xeon).", "Together these used 10 vCPU-minutes."]}}